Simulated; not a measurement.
{"formula": "PdSeO4", "space_group": "C2/c", "property": "point defect", "of": {"defect": "C on O's site", "site": ["O", "8f", 0.0186, 0.2311, 0.0799]}, "method": {"name": "HSE06 supercell at one k-point, with the atoms held where r²SCAN left them after a search in PBEsol, and corrected for its size", "program": "VASP 6.6.1, with our DFT code for the band gap and the permittivities, and pydefect 0.10.1 for the correction", "known_error": "Only two deep acceptors' levels were checked, which were 0.06 and 0.13 eV deeper than measured."}, "notes": ["Only the nearest neighbours are listed, so longer bonds may be left out.", "In such a compound of Pd, HSE06's gap may be too wide as well as too narrow, and the levels' depths err with it.", "The remaining notes are on the crystal's structure and ground state.", "In our tests on compounds of Rh, Ir, Pd, Pt or Au with oxygen or a halogen, the gap in r²SCAN was typically 30 to 50% narrower than HSE06's, which may itself be too wide."], "caution": "Some of these results are doubtful; see the notes after them.", "structure": {"cell": {"a": 7.961, "b": 5.883, "c": 7.925, "beta": 96.81}, "sites": [["Pd", "4c", 0.25, 0.25, 0], ["Se", "4e", 0, 0.0712, 0.25], ["O", "8f", 0.0186, 0.2311, 0.0799], ["O", "8f", 0.1766, 0.0809, 0.7827]], "relaxed_in": "r²SCAN", "starting_structure": "a calculated one from the Materials Project"}, "values": {"host_band_gap_eV": 3.3, "stable_charges": [1, 0], "transition_levels": [{"charges": "+1/0", "above_valence_band_eV": 0.72, "below_conduction_band_eV": 2.58}]}, "ground_state": {"method": "r²SCAN", "program": "our DFT code", "energy_above_hull_meV_per_atom": 77, "magnetic_order": "none"}, "notes_on_the_results": {"notes": ["Charges from +2 to −2 were calculated, in a supercell of 48 atoms whose images lie 9.9 Å apart. There, at one mean-value k-point, away from Γ, VASP relaxed 17 defect structures with PBEsol, and then, with r²SCAN, the best at each charge that the defect held. A relaxation stops, often at its first step in the second functional, once it is predicted to gain under 4 meV more in the first or 8 meV in the second, and that gain is counted. One that runs out of steps may have up to 50 meV left. The size correction (after Kumagai and Oba) uses a static permittivity of 4.9 to 6.6 by axis. Of two sites it is on the one that is lowest at a charge of −2, by 0.64 eV in PBEsol. Its other charges were started only there, and on another site its levels may differ.", "VASP then ran HSE06 on three of the defect's structures and on the perfect cell, with the atoms held. Those are the states that were stable in r²SCAN or might become so, and the hybrid hasn't tested any other charge. The valence-band top is the perfect cell's highest level, moved by r²SCAN's step from its k-point to the true top, and the gap of 3.3 eV is HSE06's by our DFT code.", "As the Fermi level rises through the gap, the defect's charge goes from +1 to 0. (+1/0) lies 0.72 eV above the valence-band top and 2.58 eV below the conduction-band bottom. No negative state was found to be stable in the gap.", "Counting from the valence-band top, the study from r²SCAN's energies, in the same gap, has (+2/+1) at 0.25 eV; (+1/0) at 0.93 eV.", "At a charge of 0, it has 1 O at 1.19 Å and 1 Pd at 1.88 Å, where O had 1 Se at 1.66 Å and 1 Pd at 2.02 Å (of which 1 Se is now 2.05 Å away), and lies 1.6 Å off the site, and one Se atom has moved 0.9 Å off its site. At a charge of +1, with one unpaired electron and 57% of the atoms' spin on one Pd, one O and one Se, it has 1 O at 1.17 Å and 1 Pd at 1.88 Å, where O had 1 Se at 1.66 Å and 1 Pd at 2.02 Å (of which 1 Se is now 2.24 Å away), and lies 1.8 Å off the site, and one Se atom has moved 1.2 Å off its site.", "At a charge of +1, HSE06 leaves a force of 1.2 eV/Å, net of any in the perfect cell, on an atom, so that state might gain up to some tenths of an eV by relaxing.", "The remaining notes are on the crystal's structure and ground state.", "Learned potentials relaxed some other structures of this formula and put them higher, and DFT didn't calculate them, so one may still be lower."]}, "run_times": {"this_property": ["Our DFT code, r²SCAN single point (12 atoms, 48 k-points): 10 s on 4 vCPUs (Intel Xeon Platinum 8488C).", "Our DFT code, HSE06 single point with band energies (12 atoms, 48 k-points, bands at 6 k-points): 73 s on 16 vCPUs (AMD EPYC).", "Our DFT code, r²SCAN single point with band energies (12 atoms, 108 k-points, bands at 4 k-points): 9 s on 4 vCPUs (AMD EPYC).", "Our DFT code, r²SCAN DFPT Γ-point phonons, permittivity and Born charges with their ground state (12 atoms, 96 k-points, further k-points of its own for the field's response): 41 s on 16 vCPUs (Intel Xeon).", "pydefect, finite-size charge corrections, 20 runs: 2 to 3 s each on 4 vCPUs (AMD EPYC), summing to 54 s.", "Its runs, timed or not, include those on the perfect crystal, and the semilocal search for the defect's structures."]}}